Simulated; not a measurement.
{"formula": "Mg7InGa5", "space_group": "Imm2", "property": "electric field gradients and quadrupole couplings", "method": {"name": "r²SCAN", "program": "dft", "known_error": "In our tests on 74 crystals, 83 quadrupole couplings of various elements lay typically 10% from the measured ones, and within 25% four times in five, though small ones can be far off."}, "notes": ["The gradients are for atoms at rest. Vzz is the tensor's principal value of largest size. A coupling is the size of eQVzz/h, for the isotope's tabulated quadrupole moment Q (Stone, IAEA, INDC(NDS)-0833, 2021). A site's number counts its element's sites in the structure's order.", "Spin–orbit coupling is left out, which can move the gradients at and beside In. In our tests it moved some heavy elements' by next to nothing, and Bi's in Bi₂Se₃ by over half."], "caution": "Some of these results are doubtful; see the notes after them.", "structure": {"cell": {"a": 5.443, "b": 9.665, "c": 10.11}, "sites": [["Mg", "2a", 0, 0, 0], ["Mg", "2a", 0, 0, 0.2946], ["Mg", "2b", 0, 0.5, 0.3676], ["Mg", "4d", 0, 0.3232, 0.1227], ["Mg", "4d", 0, 0.3395, 0.6351], ["In", "2a", 0, 0, 0.687], ["Ga", "2b", 0, 0.5, 0.8907], ["Ga", "8e", 0.2515, 0.2498, 0.8806]], "relaxed_in": "r²SCAN", "starting_structure": "a calculated one from the Alexandria database"}, "values": {"sites": {"Mg1": {"Vzz_1e21_V_per_m2": 0.51, "asymmetry": 0.29, "isotope": "25Mg", "quadrupole_coupling_size_MHz": 2.46, "highest_NQR_line_MHz": 0.727}, "Mg2": {"Vzz_1e21_V_per_m2": 0.72, "asymmetry": 0.13, "isotope": "25Mg", "quadrupole_coupling_size_MHz": 3.47, "highest_NQR_line_MHz": 1.04}, "Mg3": {"Vzz_1e21_V_per_m2": 0.75, "asymmetry": 0.88, "isotope": "25Mg", "quadrupole_coupling_size_MHz": 3.61, "highest_NQR_line_MHz": 0.973}, "Mg4": {"Vzz_1e21_V_per_m2": -0.42, "asymmetry": 0.15, "isotope": "25Mg", "quadrupole_coupling_size_MHz": 2.04, "highest_NQR_line_MHz": 0.61}, "Mg5": {"Vzz_1e21_V_per_m2": -0.18, "asymmetry": 0.63, "isotope": "25Mg", "quadrupole_coupling_size_MHz": 0.871, "highest_NQR_line_MHz": 0.245}, "In": {"Vzz_1e21_V_per_m2": -6.32, "asymmetry": 0.43, "isotope": "115In", "quadrupole_coupling_size_MHz": 118, "highest_NQR_line_MHz": 19.4}, "Ga1": {"Vzz_1e21_V_per_m2": 2.07, "asymmetry": 0.26, "Vzz_axis": "along b", "isotope": "69Ga", "quadrupole_coupling_size_MHz": 8.55, "highest_NQR_line_MHz": 4.32}, "Ga2": {"Vzz_1e21_V_per_m2": 2.28, "asymmetry": 0.73, "Vzz_axis": "at 55° to its shortest bond (to Ga)", "isotope": "69Ga", "quadrupole_coupling_size_MHz": 9.42, "highest_NQR_line_MHz": 5.12}}}, "ground_state": {"method": "r²SCAN", "program": "dft", "energy_above_hull_meV_per_atom": 106, "magnetic_order": "none"}, "notes_on_the_results": {"notes": ["At Ga1, a coarser mesh of k-points changes the gradient by 12%.", "At Ga2, a coarser mesh of k-points changes the gradient by 7%.", "By Löwdin's projections, Ga1's p orbital along the axis of Vzz holds 0.70 electrons, and the two across it 0.97 each on average; Ga2's p orbital along the axis of Vzz holds 0.86 electrons, and the two across it 0.99 each on average. These counts move charge from anions to cations, so they compare only between sites with like neighbours, and to about 0.03 electron. In our tests such counts followed large changes of a gradient, but not always those of about 10%.", "At Mg1, Mg2, Mg3, Mg4, Mg5 and In, a coarser mesh of k-points may change the gradient by up to a quarter, or by 0.04 × 10²¹ V/m² where it is small.", "Where the asymmetry is near 1, Vzz's sign and axis say little."]}, "run_times": {"this_property": ["r²SCAN single point with electric field gradients, 2 runs (13 atoms): 15 s (375 k-points) and 26 s (768 k-points) on 16 vCPUs (AMD EPYC).", "r²SCAN single point (13 atoms, 375 k-points): 21 s on 16 vCPUs (AMD EPYC).", "Together these used 17 vCPU-minutes."]}}